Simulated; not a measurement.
{"material": "A free film of anatase (I4₁/amd) TiO2 with (001) faces, 4 layers of cations thick, at its crystal's own lattice, bare", "series": ["A free film of anatase (I4₁/amd) TiO2 with (001) faces, at its crystal's own lattice, bare. What changes is the thickness."], "method": "Plane-wave PAW DFT in VASP 6.6.1, with static nuclei and a 600 eV cutoff, on a neutral periodic film of Ti4O8 with 14 Å of vacuum and a dipole correction. It was cut from the crystal's r²SCAN+rVV10 structure (indexed on a cell of 3.775, 3.775 and 9.530 Å at 90.0°, 90.0° and 90.0°), with a face of 3.775 × 3.775 Å at 90.0°. Energies are on a 2×3 k-mesh that is shifted off Γ. Levels are on a 4×4 one with Γ, which can miss a band's edge, and so are HSE06's energies, as differences from r²SCAN+rVV10's. One-shot HSE06 is HSE06's energy and levels on r²SCAN+rVV10's orbitals, without self-consistency. There is no vibrational energy, substrate or electrode. The learned potential PET-MAD, with an electrostatic term of ours, relaxed 129 arrangements of a face on 1 cut between the layers of cations, with the inside held, and then 14 whole films. With its steps, r²SCAN+rVV10 relaxed 1 structure. No larger cell was searched, and no other phase unless the film fell into it. Every atom was free, with no symmetry. The other functionals' values are single points on that structure and on its crystal's. By our own marks, a film keeps its phase if at most a twentieth of its middle layers' bonds break, as few are new, and as vectors they lie within 0.35 Å of the crystal's on average. A bond that moves by over 1.2 Å counts as broken.", "known_errors": ["r²SCAN+rVV10's bare surface energies, as means over Wulff shapes, against 17 measured on oxides, nearly all by calorimetry on powders: 28% off on average (our mark is 25%), and 7 are too large in size; the changes between them are 79% off (mark 50%), and 37 of 49 go the right way. This missed our marks. The measurements disagree too: monoclinic ZrO2 has 3.45 J/m² by its heat of solution (Radha et al., 2009), and 1.93 by that of adsorbing water (Drazin and Castro, 2015).", "r²SCAN+rVV10's shifts of the outer atoms, against 18 from diffraction on TiO2, Al2O3, MgO and ZnO: 64% off on average (our mark is 40%), and 12 are too large in size; 16 of 18 have the right sign. This missed our marks.", "The crystals' ionisation energies in HSE06, one-shot or self-consistent, against 9 from photoemission on oxides and GaN: 7% off on average (our mark is 10%), and 3 are too large in size; the changes between them are 71% off (mark 50%), and 24 of 27 go the right way. This missed our marks.", "A search with twice the effort, from another seed, found a lower form, by over 0.02 J/m², in 0 of 40 bare films that keep their phase. The largest gain was 0.00 J/m², or 0% of their mean surface energy.", "The records give the forms so found, but a film with no such start may have missed as much.", "In PBEsol, Quantum ESPRESSO's energies for each area differ from VASP's by 1.1% on average, in 82 of our bare films.", "On average over the 83 of our bare TiO2 films that had both, one-shot HSE06 differs from self-consistent HSE06 by 1.2% in the energy for each area, -0.04 eV (-0.4%) in the ionisation energy and +0.40 eV (+10.1%) in the gap.", "All these functionals put the anatase, brookite and α-PbO₂-type crystals under rutile, but calorimetry has the first two 27 and 7 meV per cation over it (Ranade et al., 2002), so comparisons of TiO2's phases are biased against rutile."], "thickness_at_the_crystal's_density_nm": 0.95, "r²SCAN+rVV10_phase": "Of the 18 bonds that its middle has as cut, it has broken 0, and it has made 0 new. As vectors they lie 0.12 Å from the crystal's. The coordination there is 6.0. So it keeps its phase.", "energies": {"about": "The film's energy over that of its crystal, for the area of its two faces, so it's their mean.", "surface_energy_J_per_m2": {"r²SCAN+rVV10": 1.358, "r²SCAN": 1.178, "PBEsol": 1.101, "LDA": 1.332, "one-shot HSE06": 1.086, "HSE06": 1.097, "spread_as_percent_of_the_main_value": 20}, "the_compound's_usual_phase": "rutile (P4₂/mnm)", "the_film's_energy_over_that_phase's_crystal_meV_per_cation": {"r²SCAN+rVV10": 599.5, "r²SCAN": 481.2, "PBEsol": 426.0, "LDA": 556.5, "one-shot HSE06": 392.4, "HSE06": 396.2}, "its_own_crystal's_part_of_that_meV_per_cation": {"r²SCAN+rVV10": -4.3, "r²SCAN": -42.5, "PBEsol": -63.4, "LDA": -35.8, "one-shot HSE06": -90.5, "HSE06": -91.7}}, "r²SCAN+rVV10_stress": {"about": "The film's stress beyond its crystal's, as the mean of its two faces. It's positive where a face would shrink, and x is along the cell's first axis.", "surface_stress_N_per_m": {"xx": -1.29, "yy": 6.92, "xy": -0.01}}, "levels_eV": {"the_top's_vacuum_over_the_bottom's": {"r²SCAN+rVV10": 0.0, "r²SCAN": 0.0, "PBEsol": 0.0, "LDA": 0.0, "HSE06": 0.0}, "about_the_edges": "Against the vacuum beside each face. The film's own edges are its last filled and first empty levels, wherever in the film they lie. The crystal's edges are those of the bulk, placed by the mean potential at the middle layers' cations, so they leave out surface states and confinement.", "the_film's_own_edges": {"r²SCAN+rVV10": {"top": {"ionisation_energy": 6.81, "electron_affinity": 4.42}, "bottom": {"ionisation_energy": 6.81, "electron_affinity": 4.42}, "gap": 2.39}, "one-shot HSE06": {"top": {"ionisation_energy": 7.5, "electron_affinity": 3.58}, "bottom": {"ionisation_energy": 7.5, "electron_affinity": 3.58}, "gap": 3.92}, "HSE06": {"top": {"ionisation_energy": 7.49, "electron_affinity": 3.97}, "bottom": {"ionisation_energy": 7.49, "electron_affinity": 3.97}, "gap": 3.52}}, "the_crystal's_edges": {"r²SCAN+rVV10": {"top": {"ionisation_energy": 7.24, "electron_affinity": 4.69}, "bottom": {"ionisation_energy": 7.24, "electron_affinity": 4.69}, "gap": 2.55}, "one-shot HSE06": {"top": {"ionisation_energy": 7.93, "electron_affinity": 3.88}, "bottom": {"ionisation_energy": 7.93, "electron_affinity": 3.88}, "gap": 4.06}, "HSE06": {"top": {"ionisation_energy": 7.94, "electron_affinity": 4.27}, "bottom": {"ionisation_energy": 7.95, "electron_affinity": 4.27}, "gap": 3.67}}}, "r²SCAN+rVV10_structure": {"about": "Coordinations are Hoppe's effective ones, with their weighted bond lengths. An anion's charge is Bader's, with its hydrogens'. A face's anions are those down to 1.2 Å under its outer layer of cations.", "space_group_within_0.05_A": "Pmc2_1", "its_cut_leaves_two_like_faces": true, "the_crystal": {"coordination": 6.0, "bond_A": 1.945, "bader_charge_e": 2.36, "anions": ["4 O on 3 cations at 1.95 Å, -1.18 e"]}, "layers_of_cations_from_the_top": {"coordination": [4.2, 6.0, 6.0, 4.2], "bond_A": [1.879, 1.944, 1.944, 1.879], "bader_charge_e": [2.28, 2.36, 2.36, 2.28]}, "spacings_between_them_A": [2.315, 2.405, 2.315], "their_changes_from_the_crystal's_percent": [-2.8, 1.0, -2.8], "each_face's_anions_and_any_foreign_ones_inside": {"top": ["1 O on 2 cations at 1.97 Å, -1.09 e", "1 O on 3 cations at 1.94 Å, -1.19 e"], "bottom": ["1 O on 2 cations at 1.97 Å, -1.09 e", "1 O on 3 cations at 1.94 Å, -1.19 e"]}, "cell_A": [[3.775, 0.0, 0.0], [0.0, 3.775, 0.0], [0.0, 0.0, 22.1]], "fractional_positions": {"O": "0.0000 0.0386 0.6842; 0.4999 0.5368 0.6429; 0.9999 0.4650 0.5722; 0.4999 0.9890 0.5355; 0.4984 0.4890 0.4645; 0.9985 0.9650 0.4278; 0.4985 0.0371 0.3571; 0.9986 0.5389 0.3158", "Ti": "0.9999 0.4761 0.6592; 0.5001 0.4987 0.5544; 0.4985 0.9987 0.4456; 0.9985 0.9764 0.3408"}}, "run_times": ["a crystal's r²SCAN+rVV10 relaxation in VASP, with steps from PET-MAD, 2 runs (6 atoms): 218 to 370 s each on 8 vCPUs (AMD EPYC, Intel Xeon).", "a search of the faces with the learned potential PET-MAD, 2 runs (12 atoms): 76 to 85 s each on 16 vCPUs (AMD EPYC).", "a film's r²SCAN+rVV10 relaxation in VASP, with steps from PET-MAD (12 atoms): 206 s on 8 vCPUs (AMD EPYC).", "a film's single points in VASP, in r²SCAN+rVV10, r²SCAN, PBEsol and the LDA, with Bader's charges by critic2 (12 atoms): 237 s on 8 vCPUs (AMD EPYC).", "a film's one-shot HSE06 single point in VASP, after one in r²SCAN+rVV10 (12 atoms): 225 s on 8 vCPUs (AMD EPYC).", "a film's HSE06 single point in VASP, after one in r²SCAN+rVV10 (12 atoms): 1,156 s on 16 vCPUs (AMD EPYC).", "a crystal's single points in VASP, in r²SCAN+rVV10, r²SCAN, PBEsol and the LDA, with Bader's charges by critic2, 3 runs (6 atoms): 78 to 302 s each on 8 vCPUs (AMD EPYC).", "a crystal's one-shot HSE06 single point in VASP, after one in r²SCAN+rVV10, 3 runs (6 atoms): 133 to 351 s each on 8 vCPUs (AMD EPYC).", "a crystal's HSE06 single point in VASP, after one in r²SCAN+rVV10, 2 runs (6 atoms): 1,172 to 1,873 s each on 16 vCPUs (AMD EPYC).", "a crystal's HSE06 single point in VASP, after one in r²SCAN+rVV10 (6 atoms): 2,179 s on 32 vCPUs (AMD EPYC)."]}